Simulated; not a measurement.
{"material": "AlN with Y on 16.7% of the cation sites, as a (0001) film at +1% biaxial strain", "series": ["AlN with 8 X on cation sites, in a cell of 48 formula units, as a film at +1% strain: the element X changes", "AlN with n Y on cation sites, in a cell of 48 formula units, as a film at +1% strain: the number n changes", "AlN with 8 Y on cation sites, in a cell of 48 formula units, as a film: the strain changes", "Wurtzites with 8 Y on cation sites, in a cell of 48 formula units, as a film at +1% strain: the host changes"], "method": "Plane-wave PAW DFT in our DFT code, with static nuclei, in a neutral periodic cell of 48 formula units, Al40Y8N48. Structures were searched with the learned potential PET-MAD, which also proposed the steps, and relaxed on r²SCAN+rVV10's forces at the k-point (¼, ¼, ¼). Values in r²SCAN, PBEsol and LDA are each relaxed again in that functional, on its own lattice, and HSE06's are single points on the r²SCAN+rVV10 structures. Energies, gaps and charges are taken on four k-points that include Γ, after a search for lower electronic states, which also tries spin in the main method, and in the others if the gap is narrow. A gap is between the last filled and the first empty level there, a defect's included. The smooth cutoff is centred at 570 eV, or 510 eV in HSE06. The film is a bulk cell with no surfaces, whose plane is held at this strain from the same composition's stress-free wurtzite phase (positive is tensile). Its height is free. The cations are in one fixed quasi-random arrangement. Coordinations are Hoppe's effective ones, with their weighted bond lengths. The dopants' and vacancies' sites aren't searched again in the reversed state, so it can differ in energy. Uniform reversal is a climbing elastic band on which the columns of atoms along c are held in step. The atoms are otherwise free. A barrier is its top over the starting state. That top wasn't tested for a second unstable direction, so a lower way may lie beside it. The polarisation is half the charge that a reversal moves along c, by Berry phases. Those phases, and the images' and the reversed state's energies, are at (¼, ¼, ¼). The steepest slope is the field along c at which the band's own path would run downhill throughout. Nothing is relaxed in a field, so it only estimates the intrinsic coercive field. Real films switch by nuclei and moving walls, at lower fields. The free path holds no atoms, and its barrier depends on the cell's size. It was searched with PET-MAD, on which its way between the saddles rests. The other methods have only the saddle that is highest in the main one.", "known_errors": ["The checks against measurements give mean differences, for r²SCAN+rVV10 unless another method is named. Our marks were set beforehand. A value's is in brackets, and changes between compositions or stresses have to be within 50% of their size, with 80% going the right way.", "The polarisation, against the remanent one of AlScN, AlBN, AlYN, AlGdN, GaScN and ZnMgO films: 7% off on 15 values (mark 10%); the changes are 37% off; 6 of 6 go the right way. This met our marks.", "The steepest slope of a uniform reversal's energy against its polarisation, in stress-free cells, against alloy films' coercive fields: 4.0 times as large on 9 values (mark 50%). This missed our marks. In clamped AlScN it's 6 times. Films switch by nuclei and moving walls.", "That slope's relative changes, against those of coercive fields: the changes are 39% off; 12 of 14 go the right way. This met our marks.", "Barriers have no measured values. Other dopants weren't checked, nor the effects of vacancies.", "VASP's r²SCAN+rVV10 differs by 1% on 6 barriers (of 228 meV per formula unit on average).", "In undoped crystals, on 24 barriers (of 409 meV per formula unit on average), the differences from the RPA are 3% for r²SCAN+rVV10, 4% for r²SCAN, 8% for PBEsol, 4% for LDA and 2% for HSE06.", "The free path is searched twice, the second time harder, and the lower sound one is kept. ", "Our DFT code warns that the Berry phases' mesh is coarse, but 2×2×4 k-points changed 7 polarisations by 0.2% at most.", "Another quasi-random arrangement of the dopants changed 12 uniform barriers by 4% on average, and 19 meV per formula unit at most."], "starting_state": {"r²SCAN+rVV10": {"a_A": 3.256, "c_A": 5.033, "c_over_a": 1.546, "mean_u": 0.3906, "least_and_most_buckling_of_a_column_A": [0.16, 0.66], "volume_per_cation_site_A3": 23.11, "by_element": {"Al": {"coordination": 4.0, "bond_A": 1.915, "bader_charge_e": 2.49}, "Y": {"coordination": 4.1, "bond_A": 2.219, "bader_charge_e": 1.98}, "N": {"coordination": 3.7, "bond_A": 1.933, "bader_charge_e": -2.4}}, "mean_stress_in_the_plane_GPa": 3.5}, "gap_eV": {"r²SCAN+rVV10": 3.82, "HSE06": 4.58}}, "uniform_reversal": {"by the layered hexagonal structure": {"motion": "Each buckled layer flattens, and buckles the other way.", "barrier_meV_per_formula_unit": {"r²SCAN+rVV10": 336.2, "r²SCAN": 340.8, "PBEsol": 292.7, "LDA": 299.0, "HSE06": 328.8}, "polarisation_uC_per_cm2": {"r²SCAN+rVV10": 114.9, "r²SCAN": 114.9, "PBEsol": 113.5, "LDA": 115.0}, "steepest_slope_as_a_field_there_and_back_MV_per_cm": {"r²SCAN+rVV10": [29.4, 29.0], "r²SCAN": [29.5, 29.2], "PBEsol": [26.0, 25.8], "LDA": [27.0, 26.9]}, "reversed_state's_energy_meV_per_formula_unit": {"r²SCAN+rVV10": 4.1, "r²SCAN": 4.0, "PBEsol": 3.5, "LDA": 3.8}, "r²SCAN+rVV10": {"anions'_mean_travel_against_the_cations_A": 1.101, "effective_charge_of_an_anion_over_that_travel_e": -3.01, "images": {"charge_switched_uC_per_cm2": [0.0, 7.1, 18.6, 36.4, 60.0, 86.7, 115.2, 143.0, 169.5, 193.1, 211.2, 222.7, 229.8], "energy_meV_per_formula_unit": [0.0, 14.9, 60.2, 134.5, 227.6, 305.7, 336.1, 307.0, 231.4, 139.4, 64.7, 19.3, 4.1], "largest_force_left_eV_per_A": 0.04}}, "top": {"r²SCAN+rVV10": {"a_A": 3.256, "c_A": 4.597, "c_over_a": 1.412, "mean_u": 0.5002, "least_and_most_buckling_of_a_column_A": [-0.02, 0.01], "volume_per_cation_site_A3": 21.1, "by_element": {"Al": {"coordination": 3.5, "bond_A": 1.861, "bader_charge_e": 2.51}, "Y": {"coordination": 4.5, "bond_A": 2.178, "bader_charge_e": 1.95}, "N": {"coordination": 3.3, "bond_A": 1.879, "bader_charge_e": -2.42}}, "mean_stress_in_the_plane_GPa": -19.6}, "gap_eV": {"r²SCAN+rVV10": 2.5, "HSE06": 3.19}}}}, "lowest_free_path_found": {"search": "PET-MAD relaxed 10 paths, towards 1 reversed state. The one that was kept, by its r²SCAN+rVV10 top, began as the route by the layered hexagonal structure, taken by single columns. It has 18 high summits in PET-MAD, of which r²SCAN+rVV10 refined 2.", "barrier_meV_per_formula_unit": {"r²SCAN+rVV10": 61.7, "r²SCAN": 58.7, "PBEsol": 60.4, "LDA": 62.8, "HSE06": 58.5}, "r²SCAN+rVV10": {"barrier_eV_per_cell": 2.96, "barrier_over_the_lowest_uniform_one": 0.18, "columns_at_the_top": {"under a fifth of the way": 15, "on their way": 1, "over four fifths of the way": 8}}, "top": {"r²SCAN+rVV10": {"a_A": 3.256, "c_A": 5.084, "c_over_a": 1.561, "mean_u": 0.4622, "least_and_most_buckling_of_a_column_A": [-0.65, 0.68], "volume_per_cation_site_A3": 23.34, "by_element": {"Al": {"coordination": 3.9, "bond_A": 1.907, "bader_charge_e": 2.49}, "Y": {"coordination": 4.1, "bond_A": 2.226, "bader_charge_e": 1.99}, "N": {"coordination": 3.6, "bond_A": 1.922, "bader_charge_e": -2.41}}, "mean_stress_in_the_plane_GPa": 2.1}, "gap_eV": {"r²SCAN+rVV10": 3.37, "HSE06": 4.07}}}, "changes": {"from": "AlN with Y on 16.7% of the cation sites, as a (0001) film at 0% biaxial strain", "the barrier to uniform reversal by the layered hexagonal structure, in meV per formula unit": {"r²SCAN+rVV10": -63.0, "r²SCAN": -61.3, "PBEsol": -62.6, "LDA": -65.3, "HSE06": -61.9, "methods_agree_on_the_sign": "yes"}, "the barrier on the lowest free path found, in meV per formula unit": {"r²SCAN+rVV10": 1.0, "r²SCAN": 2.3, "PBEsol": -0.9, "LDA": -1.5, "HSE06": 2.4, "methods_agree_on_the_sign": "too close to tell"}, "the polarisation that reverses by the layered hexagonal structure, in μC/cm²": {"r²SCAN+rVV10": -5.3, "r²SCAN": -5.2, "PBEsol": -5.5, "LDA": -5.7, "methods_agree_on_the_sign": "yes"}}, "r²SCAN+rVV10_structure_at_the_top_by_the_layered_hexagonal_structure": {"cell_A": [[9.768, 0.0, 0.0], [0.0, 11.28, 0.0], [0.0, 0.0, 9.194]], "fractional_positions": {"Al": "0.9987 0.0034 0.9683; 0.1584 0.2445 0.9686; 0.9966 0.1627 0.2217; 0.1659 0.4078 0.2009; 0.9934 0.0011 0.4779; 0.1536 0.2483 0.4751; 0.9936 0.1665 0.7241; 0.1582 0.4045 0.7393; 0.0057 0.5030 0.9541; 0.1575 0.7585 0.9697; 0.0060 0.6757 0.2144; 0.1613 0.9281 0.2049; 0.9981 0.5045 0.4945; 0.1551 0.7554 0.4740; 0.9956 0.6695 0.7321; 0.1569 0.9249 0.7389; 0.3288 0.0028 0.9711; 0.5017 0.2467 0.9846; 0.3263 0.1735 0.2065; 0.5064 0.4004 0.2152; 0.5053 0.2440 0.4595; 0.3275 0.1646 0.7383; 0.3338 0.4885 0.9704; 0.4965 0.7511 0.9638; 0.4955 0.9289 0.2240; 0.5026 0.7547 0.4827; 0.5021 0.9232 0.7214; 0.8336 0.2549 0.9650; 0.6705 0.1609 0.2370; 0.6731 0.9967 0.4752; 0.8343 0.2506 0.4820; 0.6705 0.1602 0.7082; 0.8405 0.4195 0.7247; 0.6720 0.5018 0.9689; 0.8387 0.7481 0.9641; 0.8421 0.9193 0.2354; 0.6756 0.5021 0.4768; 0.8387 0.7504 0.4848; 0.6748 0.6739 0.7247; 0.8386 0.9157 0.7127", "Y": "0.3258 0.0079 0.4737; 0.5159 0.4010 0.7260; 0.3207 0.6600 0.2183; 0.3273 0.4798 0.4671; 0.3261 0.6689 0.7238; 0.6720 0.9995 0.9728; 0.8520 0.4178 0.2247; 0.6669 0.6754 0.2231", "N": "0.9991 0.0052 0.2215; 0.1551 0.2460 0.2066; 0.9965 0.1629 0.4817; 0.1332 0.4025 0.4753; 0.9946 0.0050 0.7249; 0.1606 0.2415 0.7373; 0.9906 0.1666 0.9645; 0.1633 0.4105 0.9655; 0.0382 0.5208 0.2185; 0.1499 0.7710 0.2001; 0.0015 0.6652 0.4853; 0.1422 0.9113 0.4732; 0.0048 0.5018 0.7303; 0.1426 0.7665 0.7437; 0.9977 0.6645 0.9615; 0.1639 0.9270 0.9712; 0.3289 0.0090 0.2144; 0.5026 0.2365 0.2205; 0.3276 0.1997 0.4666; 0.5316 0.4031 0.4650; 0.3267 0.0000 0.7306; 0.4996 0.2152 0.7220; 0.3315 0.1697 0.9778; 0.5044 0.4120 0.9748; 0.3371 0.4639 0.2111; 0.4881 0.7739 0.2221; 0.3269 0.6830 0.4747; 0.5155 0.9145 0.4816; 0.3191 0.4792 0.7274; 0.5182 0.7610 0.7245; 0.3307 0.6597 0.9713; 0.4792 0.9112 0.9640; 0.6696 0.9966 0.2322; 0.8338 0.2323 0.2346; 0.6698 0.1618 0.4723; 0.8368 0.4201 0.4846; 0.6749 0.9980 0.7158; 0.8294 0.2535 0.7122; 0.6705 0.1868 0.9729; 0.8425 0.4182 0.9645; 0.6551 0.4898 0.2083; 0.8557 0.7609 0.2358; 0.6674 0.6662 0.4819; 0.8349 0.9160 0.4762; 0.6916 0.5145 0.7372; 0.8361 0.7536 0.7131; 0.6685 0.6727 0.9655; 0.8571 0.9040 0.9720"}}, "run_times": ["one route's r²SCAN+rVV10 relaxations and elastic bands in our DFT code, with starts and steps from PET-MAD (96 atoms): 795 s on 8 vCPUs (Intel Xeon).", "a search for paths with PET-MAD, and its r²SCAN+rVV10 saddles in our DFT code, 2 runs (96 atoms): 1,997 to 4,737 s each on 16 vCPUs (AMD EPYC).", "r²SCAN+rVV10 single points in our DFT code, with a search for lower electronic states and Bader charges (96 atoms): 1,087 s on 8 vCPUs (Intel Xeon).", "the phases, bands and saddle relaxed again in r²SCAN, in our DFT code, with steps from PET-MAD (96 atoms): 533 s on 8 vCPUs (Intel Xeon).", "r²SCAN single points in our DFT code, with a search for lower electronic states (96 atoms): 188 s on 8 vCPUs (Intel Xeon).", "the phases, bands and saddle relaxed again in PBEsol, in our DFT code, with steps from PET-MAD (96 atoms): 489 s on 8 vCPUs (Intel Xeon).", "PBEsol single points in our DFT code, with a search for lower electronic states (96 atoms): 122 s on 8 vCPUs (Intel Xeon).", "the phases, bands and saddle relaxed again in LDA, in our DFT code, with steps from PET-MAD (96 atoms): 572 s on 8 vCPUs (AMD EPYC).", "LDA single points in our DFT code, with a search for lower electronic states (96 atoms): 115 s on 8 vCPUs (Intel Xeon).", "HSE06 single points in our DFT code, with a search for lower electronic states (96 atoms): 23 s on one H100.", "r²SCAN+rVV10 single points in our DFT code, with a search for lower electronic states and Berry phases (96 atoms): 653 s on 8 vCPUs (Intel Xeon).", "r²SCAN single points in our DFT code, with a search for lower electronic states and Berry phases (96 atoms): 1,019 s on 8 vCPUs (Intel Xeon).", "PBEsol single points in our DFT code, with a search for lower electronic states and Berry phases (96 atoms): 148 s on 8 vCPUs (Intel Xeon).", "LDA single points in our DFT code, with a search for lower electronic states and Berry phases (96 atoms): 68 s on 8 vCPUs (AMD EPYC)."]}